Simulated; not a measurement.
{"formula": "Ag2In2SiSe6", "space_group": "Cc", "property": "orbital make-up of the electronic states", "method": {"name": "r²SCAN+rVV10, with Löwdin's projections of the states", "program": "our DFT code", "known_error": "In our tests on 61 crystals, our DFT code and VASP agreed within 0.05 eV on a centre and 1 point on a share nine times in ten, but another choice of orbitals often changes a share by 10 to 60% of itself, and typically moves a centre by 0.1 eV, or by 0.3 for an early metal's d and 0.7 for a metal's p."}, "notes": ["Our DFT code projects the states on free atoms' orbitals, made orthogonal by Löwdin's method, and our own script averages over energy, so counts and shares are approximate.", "A shell's centre is the mean energy of the middle 80% of its filled states, over all its element's atoms, and its marks are the means around their 10% and 90% points. Its count includes its share of the bonds, so a formally empty shell has one too.", "The shares of the highest filled and the lowest empty state are means over any states that are degenerate with them. Those within 0.3 eV can differ, since a flatter band nearby can outweigh that state.", "These states are calculated without spin–orbit coupling, which would split In 5p and Se 4p.", "The remaining notes are on the crystal's structure and ground state.", "r²SCAN+rVV10 puts Cu's and Ag's filled d levels too high, so such a compound's gap is typically 0.6 to 1.1 eV too narrow, and can close."], "caution": "Some of these results are doubtful; see the notes after them.", "structure": {"cell": {"a": 12.702, "b": 7.45, "c": 12.642, "beta": 109.45}, "sites": [["Ag", "4a", 0, 0.0918, 0], ["Ag", "4a", 0.2013, 0.2931, 0.6633], ["In", "4a", 0.0198, 0.4047, 0.3087], ["In", "4a", 0.3376, 0.0598, 0.0079], ["Si", "4a", 0.2723, 0.2356, 0.25], ["Se", "4a", 0.0107, 0.2617, 0.494], ["Se", "4a", 0.1962, 0.0058, 0.8043], ["Se", "4a", 0.1976, 0.2674, 0.0619], ["Se", "4a", 0.2285, 0.4796, 0.335], ["Se", "4a", 0.392, 0.2391, 0.6214], ["Se", "4a", 0.4598, 0.2466, 0.2946]], "relaxed_in": "r²SCAN+rVV10", "starting_structure": "a calculated one from the Materials Project"}, "values": {"filled_shells": {"Ag 4d": {"electrons_per_atom": 9.9, "centre_eV": -3.04, "lower_mark_eV": -4.0, "upper_mark_eV": -1.3}, "In 5s": {"electrons_per_atom": 1.0, "centre_eV": -6.03, "lower_mark_eV": -12.1, "upper_mark_eV": -3.2}, "In 5p": {"electrons_per_atom": 1.6, "centre_eV": null, "lower_mark_eV": null, "upper_mark_eV": -1.5}, "Si 3p": {"electrons_per_atom": 2.3, "centre_eV": null, "lower_mark_eV": null, "upper_mark_eV": -2.4}, "Se 4p": {"electrons_per_atom": 4.6, "centre_eV": -2.7, "lower_mark_eV": -5.5, "upper_mark_eV": -0.7}}, "shares_within_0.3_eV_of_the_valence_band_top_percent": {"Se 4p": 76, "Ag 4d": 19, "In 5p": 1, "Si 3p": 1, "the rest": 3}, "shares_within_0.3_eV_of_the_conduction_band_bottom_percent": {"In 5s": 27, "Se 4p": 27, "In 5p": 3, "Ag 4d": 2, "the rest": 40}, "shares_of_the_highest_filled_state_percent": {"Se 4p": 78, "Ag 4d": 19, "In 5p": 1, "the rest": 2}, "shares_of_the_lowest_empty_state_percent": {"In 5s": 29, "Se 4p": 20, "In 5p": 3, "Ag 4d": 1, "the rest": 47}}, "ground_state": {"method": "r²SCAN+rVV10", "program": "our DFT code", "energy_above_hull_meV_per_atom": 0, "magnetic_order": "none"}, "notes_on_the_results": {"notes": ["Part of In 5p lies far down, among the s bands, which pull its lower mark down to −13.2 eV, and can pull its centre too, which comes out at −5.43 eV, so neither is given as a value.", "Part of Si 3p lies far down, among the s bands, which pull its lower mark down to −13.0 eV, and can pull its centre too, which comes out at −6.25 eV, so neither is given as a value.", "Energies are from the valence-band top, and states are counted down to −12 eV, or −17 for In 5s, In 5p, Si 3p and Se 4p. A shell may have gaps between its marks, so its centre is a mean and needn't be a level. Weight in a distant band can pull a mark far out, and the centre too.", "The rest of the states lies in shells that aren't named, such as most elements' outer s, or in no orbital, as between the atoms. At the conduction-band bottom it is so large that the named shells are a poor description. Most metals' empty p shells aren't projected on, so their neighbours' counts and shares take in part of that weight."]}, "run_times": {"this_property": ["Our DFT code, r²SCAN+rVV10 single point with density of states (22 atoms, 75 k-points, 405-point k-mesh for the density of states): 2.7 min on 16 vCPUs (AMD EPYC)."]}}